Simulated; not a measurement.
{"formula": "Zn8Al", "space_group": "I4/mmm", "property": "electric field gradients and quadrupole couplings", "method": {"name": "r²SCAN", "program": "dft", "known_error": "In our tests on 74 crystals, 83 quadrupole couplings of various elements lay typically 10% from the measured ones, and within 25% four times in five, though small ones can be far off."}, "notes": ["The gradients are for atoms at rest. Vzz is the tensor's principal value of largest size. A coupling is the size of eQVzz/h, for the isotope's tabulated quadrupole moment Q (Stone, IAEA, INDC(NDS)-0833, 2021). A site's number counts its element's sites in the structure's order."], "caution": "Some of these results are doubtful; see the notes after them.", "values": {"sites": {"Zn1": {"Vzz_1e21_V_per_m2": 0.44, "asymmetry": 0.16, "isotope": "67Zn", "quadrupole_coupling_size_MHz": 1.3, "highest_NQR_line_MHz": 0.388}, "Zn2": {"Vzz_1e21_V_per_m2": -0.42, "asymmetry": 0.0, "isotope": "67Zn", "quadrupole_coupling_size_MHz": 1.24, "highest_NQR_line_MHz": 0.371}, "Al": {"Vzz_1e21_V_per_m2": -0.05, "asymmetry": 0.0, "Vzz_axis": "along c", "isotope": "27Al", "quadrupole_coupling_size_MHz": 0.181, "highest_NQR_line_MHz": 0.054}}}, "structure": {"cell": {"a": 8.231, "c": 3.875}, "sites": [["Zn", "8h", 0.3324, 0.3324, 0], ["Zn", "8i", 0.3343, 0, 0], ["Al", "2a", 0, 0, 0]], "relaxed_in": "r²SCAN", "starting_structure": "a calculated one from the Alexandria database"}, "ground_state": {"method": "r²SCAN", "program": "dft", "energy_above_hull_meV_per_atom": 34, "magnetic_order": "none"}, "notes_on_the_results": {"notes": ["By Löwdin's projections, Al's p orbital along the axis of Vzz holds 1.11 electrons, and the two across it 1.14 each on average. These counts move charge from anions to cations, so they compare only between sites with like neighbours, and to about 0.03 electron. In our tests an imbalance of under 0.2 electron followed the gradient poorly.", "At Zn1 and Zn2, a coarser mesh of k-points may change the gradient by up to a quarter, or by 0.04 × 10²¹ V/m² where it is small."]}, "run_times": {"this_property": ["r²SCAN single point with electric field gradients (9 atoms, 3,000 k-points): 12 s on 16 vCPUs (AMD EPYC).", "r²SCAN single point with electric field gradients (9 atoms, 1,536 k-points): 38 s on 4 vCPUs (AMD EPYC).", "r²SCAN single point (9 atoms, 648 k-points): 22 s on 4 vCPUs (AMD EPYC).", "Together these used 7.2 vCPU-minutes."]}}